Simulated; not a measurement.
{"material": "amorphous Al₅₇Si₃₃Y₁₀ oxide", "family": "silicate glasses and oxynitrides", "design": {"base": "Al", "second": "Y", "second_percent": 10, "third": "Si", "third_percent": 33, "fourth": null, "fourth_percent": 0, "nitrogen": 0}, "nominal_atomic_percent": {"Al": 21.39, "O": 62.48, "Si": 12.38, "Y": 3.75}, "method": "One cell of this glass, which learned potentials quenched from the melt and DFT then relaxed. One cell's values scatter about the glass's. Springs kept the hot anions from pairing. So fast a quench leaves more disorder than a real glass has, and the composition may really crystallise or unmix. VASP then calculated the cells in r²SCAN+rVV10 at one k-point, without spin. A cell counts as relaxed if no force is over 0.15 eV/Å. A learned potential proposes how the ions follow a strain or a field, and directions in which it slides are pinned. That can leave one cell's modulus a fifth too high. The moduli are Voigt's averages, an upper bound. Neighbours are counted within 1.32 times the cation's usual distance to its three nearest anions, and their means are over the cations. The mean bond length averages each kind of bond's median. The formation energy is from the elements' crystals and molecules, whose runs had their own cutoff and k-meshes, with no correction. The electrons' responses are plain r²SCAN's. The spectrum is of independent electrons on a finer mesh, with the empty bands raised by HSE06's shift. Tauc's line is fitted where α is 30,000 to 200,000 per cm, and no gap is given where it ends well below the cells' lowest transitions. The index is at 633 nm, from ε∞ in a finite field, with that spectrum's dispersion.", "check_against_measurements": {"summary": "Against measurements on dense films and bulk glasses of oxides and oxynitrides, this method's mean error, and its root-mean-square error in a change, were: density 1% low and 5% (45 cases); Young's modulus 18% low and 21% (29 cases); index 1% high and 3% (34 cases); dielectric constant κ 3% low and 37% (76 cases); Tauc gap 13% low and 23% (31 cases, and 1 with no value). Over amorphous materials of all sorts, they were 1% high and 2% for 50 bond lengths, and 1% high and 13% for 53 coordination numbers. No formation energy or thermal conductivity was compared.", "properties": {"density": {"bar": "met", "least_change_taken_as_resolved": "12%"}, "Young's modulus": {"bar": "missed, with an error in a change of 21% (23% among films), against a bar of 11% and 64% for predicting no change", "least_change_taken_as_resolved": "26%"}, "refractive index": {"bar": "missed, with an error in a change of 4.1% among films, against a bar of 3.5% and 19% for predicting no change", "least_change_taken_as_resolved": "7%"}, "dielectric constant κ": {"bar": "missed, with an error in a change of 37% (45% among films), against a bar of 15% and 90% for predicting no change", "least_change_taken_as_resolved": "57%"}, "Tauc gap": {"bar": "missed, with an error in a change of 23%, against a bar of 9% and 39% for predicting no change", "least_change_taken_as_resolved": "26%"}, "mean bond length": {"bar": "missed, with an error in a change of 2.7% among films, against a bar of 2% and 22% for predicting no change", "least_change_taken_as_resolved": "4%"}, "mean coordination number": {"bar": "missed, with an error in a change of 13% (15% among films), against a bar of 10% and 69% for predicting no change", "least_change_taken_as_resolved": "17%"}}}, "atoms_in_the_cell": {"Al": 22, "O": 63, "Si": 12, "Y": 4}, "density_g_per_cm3": 3.127, "youngs_modulus_gpa": 130.294, "mean_coordination": 4.579, "mean_bond_length_angstrom": 1.839, "formation_energy_ev_per_atom": -3.206, "bulk_modulus_gpa": 104.499, "shear_modulus_gpa": 50.416, "failures": [], "structure_from_the_learned_potential": {"cubic_cell_side_angstrom": 10.685, "positions_angstrom": {"Al": [[8.928, 0.5, 6.245], [5.295, 7.995, 4.082], [3.109, 10.602, 7.735], [8.452, 2.57, 8.849], [3.714, 5.494, 5.035], [2.319, 10.527, 2.172], [3.407, 0.533, 10.422], [3.141, 8.009, 8.895], [1.856, 2.574, 2.225], [5.616, 3.825, 7.806], [5.244, 5.665, 10.168], [2.454, 2.964, 8.591], [6.53, 6.37, 2.224], [5.536, 9.757, 9.101], [0.808, 9.035, 6.413], [6.197, 2.254, 10.346], [3.292, 0.314, 4.637], [9.049, 2.455, 1.327], [0.258, 3.699, 0.027], [5.459, 2.761, 4.964], [8.224, 3.496, 5.833], [2.399, 7.888, 3.794]], "O": [[0.651, 9.973, 1.836], [1.718, 3.975, 9.858], [8.402, 6.416, 2.079], [5.085, 0.956, 10.108], [4.405, 6.144, 6.492], [7.438, 9.511, 8.804], [6.008, 0.16, 2.327], [0.299, 2.619, 1.377], [1.486, 7.389, 9.432], [10.55, 4.327, 5.649], [8.119, 5.093, 5.228], [6.776, 3.162, 8.946], [6.491, 6.422, 0.416], [1.063, 8.33, 4.828], [4.202, 3.876, 4.748], [5.018, 10.621, 7.491], [9.132, 0.817, 1.846], [5.001, 3.94, 0.1], [9.181, 2.052, 5.463], [3.762, 9.911, 1.212], [3.976, 3.421, 7.942], [2.368, 8.977, 7.387], [3.619, 9.691, 9.394], [1.625, 7.381, 2.314], [10.457, 5.688, 3.416], [9.003, 8.919, 1.68], [7.3, 0.023, 6.018], [9.05, 0.934, 8.005], [6.546, 6.745, 4.07], [4.892, 1.008, 5.118], [10.584, 5.25, 0.884], [10.458, 8.156, 7.476], [5.269, 5.147, 2.369], [3.778, 6.636, 10.103], [2.849, 4.105, 1.767], [6.037, 9.245, 0.087], [4.75, 2.441, 2.271], [2.586, 1.207, 8.907], [10.515, 10.501, 5.928], [2.48, 1.281, 1.047], [3.072, 9.571, 3.617], [2.489, 0.583, 6.158], [8.844, 3.824, 2.391], [9.633, 10.12, 10.239], [0.284, 5.581, 7.99], [1.144, 3.397, 3.743], [6.936, 7.052, 6.63], [9.079, 3.683, 7.549], [1.036, 3.027, 7.418], [6.482, 3.244, 6.346], [5.664, 8.255, 2.372], [7.693, 1.193, 9.935], [2.196, 1.196, 3.516], [3.879, 7.007, 4.069], [5.015, 8.033, 8.266], [5.837, 5.528, 8.472], [9.536, 6.992, 9.647], [7.073, 2.412, 1.232], [6.767, 2.337, 3.869], [9.371, 3.092, 10.247], [5.25, 9.189, 5.292], [1.971, 5.674, 4.907], [8.838, 7.701, 4.897]], "Si": [[9.845, 10.234, 1.226], [9.502, 5.219, 2.132], [6.246, 1.768, 2.473], [5.739, 10.524, 6.014], [8.464, 10.67, 9.233], [4.473, 3.942, 1.69], [5.549, 6.771, 7.393], [7.721, 6.635, 5.247], [0.059, 7.101, 8.627], [5.338, 9.601, 1.485], [0.759, 4.815, 4.381], [10.622, 4.228, 7.267]], "Y": [[10.177, 7.989, 3.3], [2.003, 6.115, 0.617], [8.001, 7.934, 10.644], [0.765, 1.834, 5.375]]}}, "structure_relaxed_by_dft": {"cubic_cell_side_angstrom": 10.68, "positions_angstrom": {"Al": [[8.933, 0.497, 6.239], [5.286, 7.983, 4.083], [3.107, 10.596, 7.732], [8.447, 2.572, 8.847], [3.7, 5.497, 5.044], [2.326, 10.533, 2.169], [3.402, 0.533, 10.414], [3.14, 8.002, 8.883], [1.852, 2.573, 2.222], [5.612, 3.814, 7.803], [5.24, 5.651, 10.157], [2.446, 2.964, 8.585], [6.524, 6.368, 2.221], [5.533, 9.757, 9.101], [0.816, 9.034, 6.405], [6.195, 2.241, 10.339], [3.293, 0.318, 4.635], [9.041, 2.452, 1.324], [0.255, 3.696, 0.032], [5.461, 2.757, 4.967], [8.224, 3.491, 5.83], [2.403, 7.898, 3.777]], "O": [[0.656, 9.984, 1.833], [1.711, 3.971, 9.851], [8.39, 6.414, 2.078], [5.086, 0.942, 10.096], [4.386, 6.174, 6.492], [7.433, 9.508, 8.795], [6.013, 0.155, 2.331], [0.293, 2.606, 1.377], [1.487, 7.385, 9.421], [10.536, 4.311, 5.646], [8.109, 5.087, 5.231], [6.768, 3.154, 8.943], [6.48, 6.417, 0.412], [1.077, 8.33, 4.824], [4.209, 3.883, 4.759], [5.012, 10.616, 7.489], [9.102, 0.808, 1.833], [4.999, 3.93, 0.1], [9.18, 2.049, 5.458], [3.761, 9.911, 1.209], [3.968, 3.422, 7.933], [2.376, 8.971, 7.377], [3.614, 9.684, 9.388], [1.617, 7.375, 2.309], [10.439, 5.686, 3.425], [9.009, 8.909, 1.666], [7.301, 0.029, 6.021], [9.046, 0.944, 7.995], [6.546, 6.746, 4.066], [4.894, 1.008, 5.118], [10.583, 5.239, 0.898], [10.459, 8.169, 7.475], [5.264, 5.146, 2.369], [3.776, 6.627, 10.086], [2.844, 4.1, 1.764], [6.037, 9.237, 0.088], [4.75, 2.437, 2.277], [2.58, 1.207, 8.902], [10.518, 10.494, 5.922], [2.484, 1.289, 1.041], [3.087, 9.572, 3.61], [2.493, 0.588, 6.158], [8.836, 3.814, 2.399], [9.65, 10.129, 10.223], [0.28, 5.595, 7.964], [1.141, 3.396, 3.733], [6.935, 7.049, 6.63], [9.069, 3.682, 7.548], [1.036, 3.028, 7.419], [6.483, 3.237, 6.348], [5.65, 8.244, 2.372], [7.698, 1.19, 9.935], [2.204, 1.199, 3.51], [3.867, 7.001, 4.066], [5.027, 8.035, 8.277], [5.829, 5.515, 8.461], [9.532, 6.987, 9.649], [7.067, 2.414, 1.229], [6.768, 2.334, 3.872], [9.359, 3.1, 10.246], [5.256, 9.176, 5.293], [1.961, 5.66, 4.928], [8.844, 7.695, 4.899]], "Si": [[9.845, 10.23, 1.216], [9.49, 5.215, 2.138], [6.248, 1.765, 2.474], [5.74, 10.517, 6.012], [8.465, 10.665, 9.221], [4.469, 3.937, 1.692], [5.547, 6.773, 7.394], [7.719, 6.632, 5.245], [0.057, 7.105, 8.621], [5.337, 9.596, 1.486], [0.751, 4.81, 4.38], [10.611, 4.228, 7.265]], "Y": [[10.174, 7.988, 3.3], [2.004, 6.113, 0.612], [7.988, 7.926, 10.639], [0.771, 1.841, 5.379]]}}, "run_times": ["melt and quench on the learned potential PET-MAD-S 1.6 (with VASP's single points, to correct its pressure), 6 runs (96 to 104 atoms): 2,626 to 3,083 s each on 4 vCPUs (Intel Xeon).", "r²SCAN+rVV10 relaxation in VASP, 6 runs (96 to 104 atoms): 202 to 407 s each on 16 vCPUs (AMD EPYC, Intel Xeon).", "r²SCAN response to a field in VASP, 4 runs (96 to 101 atoms): 778 to 1,209 s each on 16 vCPUs (AMD EPYC, Intel Xeon).", "r²SCAN+rVV10 force constants in VASP, 4 runs (96 to 101 atoms): 399 to 796 s each on 16 vCPUs (AMD EPYC, Intel Xeon).", "r²SCAN+rVV10 elastic constants in VASP, 6 runs (96 to 104 atoms): 599 to 1,033 s each on 16 vCPUs (AMD EPYC, Intel Xeon).", "HSE06 levels in VASP, 4 runs (96 to 101 atoms): 95 to 187 s each on 16 vCPUs (AMD EPYC, Intel Xeon).", "r²SCAN optical spectrum in VASP, 4 runs (96 to 101 atoms): 438 to 586 s each on 16 vCPUs (AMD EPYC)."]}